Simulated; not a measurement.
{"formula": "Ru2Pt3", "space_group": "R-3m", "property": "plasma frequency and Fermi velocity", "method": {"name": "r²SCAN", "program": "The DFT code and BoltzTraP2 26.3.1", "known_error": "In our tests on 28 metals, its plasma frequencies missed the measured ones by 13% in the median and were mostly too high, most of all in the magnets Fe and FeSn, at 1.7 and 2.6 times the measured."}, "notes": ["BoltzTraP2 interpolated the bands from 786 irreducible k-points. The sums over the Fermi surface are at 300 K, without spin–orbit coupling. The plasma frequency is Drude's, unscreened. All electrons are taken to have one mean free path λ, which isn't calculated. Correlations that make electrons heavier are left out."], "values": {"plasma_frequency_eV": 7.57, "rms_fermi_velocity_1e5_m_per_s": 5.65, "resistivity_times_mean_free_path_1e-16_ohm_m2": 5.21, "lowest_plasma_frequency_eV": 4.75, "highest_plasma_frequency_eV": 8.65, "resistivity_times_mean_free_path_along_best_axis_1e-16_ohm_m2": 4.07, "resistivity_times_mean_free_path_along_worst_axis_1e-16_ohm_m2": 11.9}, "structure": {"cell": {"a": 2.724, "c": 34.09}, "sites": [["Ru", "6c", 0, 0, 0.1966], ["Pt", "3a", 0, 0, 0], ["Pt", "6c", 0, 0, 0.4034]], "relaxed_in": "r²SCAN", "starting_structure": "a calculated one from the Alexandria database"}, "ground_state": {"method": "r²SCAN", "program": "dft", "energy_above_hull_meV_per_atom": 18, "magnetic_order": "none"}, "notes_on_the_results": {"notes": ["The plasma frequency is 8.65 eV in the ab plane and 4.75 along c, with a root mean square of 7.57. On their own k-mesh, these sums have 1.00 states per eV and atom at the Fermi level.", "The resistivity times λ is 4.07 × 10⁻¹⁶ Ω m² in the ab plane and 11.9 along c, with a harmonic mean of 5.21."]}, "run_times": {"this_property": ["r²SCAN single point with band energies, 4 runs (5 atoms, 675 k-points): from 10 s (bands at 132 k-points) to 20 s (bands at 320 k-points) on 4 vCPUs (AMD EPYC), summing to 63 s.", "r²SCAN single point with band energies (5 atoms, 675 k-points, bands at 786 k-points): 8 s on 16 vCPUs (AMD EPYC).", "BoltzTraP2, band interpolation and Boltzmann transport, 3 runs (5 atoms, 11 bands): from 12 s (299 irreducible k-points) to 19 s (786 irreducible k-points) on 4 vCPUs (AMD EPYC), summing to 45 s.", "Together these used 9.3 vCPU-minutes."]}}